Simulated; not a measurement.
{"material": "amorphous Nb₀.₈Ti₀.₂O₂.₄ on 4H-SiC", "family": "amorphous insulators on GaN and silicon carbide", "design": {"channel": "4H-SiC", "host": "Nb", "guest": "Ti", "share": 0.2, "nitrogen": 0}, "what": "one periodic stack of amorphous Nb₀.₈Ti₀.₂O₂.₄ and 4H-SiC(0001), with two interfaces", "formula": "Nb20Ti5C120H24O72Si120", "method": "Quenched from the melt with the learned potential PET-MAD, and partly relaxed in r²SCAN with the channel's inner planes held. The barriers use this stack's line-up, HSE06 edges for the channel, and dielectric-dependent PBE0 edges for the vibrating glass. The channel is two mirrored halves, whose backs are capped with hydrogen and face each other across a gap.", "check_against_measurements": {"summary": "Barriers for holes were compared with 18 photoemission values from three groups, mostly of simple oxides on GaN. A change of insulator within one group's values was 0.63 eV off, against 1.03 eV for predicting no change, but among the metal oxides alone it was hardly better than predicting no change. Barriers for electrons failed the same check (1.6 eV off, no better than no change), and oxynitrides, the interface's own dipole and the other properties are unchecked.", "properties": {"barrier for holes": {"bar": "missed, with an error in a change of 0.63 eV, where 0.5 was allowed and predicting no change gives 1.03", "least_change_taken_as_resolved": "0.65 eV"}}, "failed": {"barrier for electrons": "an error in a change of 1.63 eV, against a bar of 0.50 and 1.60 for predicting no change"}}, "known_limit": "Against 12 measured cases on GaN and SiC, ten of this method's conduction edges were within about 0.8 eV, as often high as low. MgO's was about 3 eV too low, and that of an oxide of Al and Ti 1.5 eV too high. So a change in the barrier for electrons between insulators was no better than predicting none.", "caveats": ["By our own rule, a cell is partly crystallised if its cations' strongest Bragg peak is over half a perfect crystal's. Glassy ones have 0.15 to 0.4 of it, and some lie between.", "The hybrid's gaps of these glasses can miss those of real films by about 2 eV either way. Silica's is 9.9 eV against a measured 8.9 (Afanas'ev and Stesmans, 2000), and MgO's barriers on GaN are 2.3 eV for holes and 0.1 for electrons, against a measured 1.2 and 2.8 (Supardan and colleagues, 2019)."], "quench_ps": 13.8, "partly_crystallised": false, "strongest_bragg_peak_of_the_cations": 0.245, "barriers_ev": {"electrons": -0.12, "holes": 2.277}, "r2scan_gap_at_one_k_point_ev": 2.131, "largest_force_left_ev_angstrom": 0.073, "structure_from_learned_potential": {"lattice_angstrom": [[9.228, 5.328, 0.0], [-9.228, 5.328, 0.0], [0.0, 0.0, 48.086]], "sites_fractional": [["Si", 0.9996, 0.4981, 0.5701], ["Si", 0.1669, 0.8351, 0.57], ["Si", 0.0018, 0.0016, 0.57], ["Si", 0.1661, 0.3364, 0.5707], ["Si", 0.333, 0.6658, 0.5695], ["Si", 0.3325, 0.1671, 0.5695], ["Si", 0.4992, 0.5021, 0.5695], ["Si", 0.6634, 0.8327, 0.57], ["Si", 0.4998, 0.0019, 0.5703], ["Si", 0.6653, 0.3377, 0.5706], ["Si", 0.8341, 0.6695, 0.5688], ["Si", 0.8296, 0.1664, 0.571], ["C", 0.1661, 0.6671, 0.5575], ["C", 0.3333, 0.0009, 0.5566], ["C", 0.1665, 0.1695, 0.5571], ["C", 0.3329, 0.5001, 0.5565], ["C", 0.4987, 0.8341, 0.5567], ["C", 0.4988, 0.3347, 0.5572], ["C", 0.6666, 0.6681, 0.5565], ["C", 0.8325, 0.9998, 0.5581], ["C", 0.6659, 0.1706, 0.5574], ["C", 0.8338, 0.5014, 0.5572], ["C", 0.0001, 0.8345, 0.5566], ["C", 0.9978, 0.3314, 0.5571], ["Si", 0.1666, 0.6668, 0.5178], ["Si", 0.3335, 0.0001, 0.5176], ["Si", 0.1665, 0.1674, 0.5178], ["Si", 0.3331, 0.4997, 0.5175], ["Si", 0.4997, 0.8334, 0.5176], ["Si", 0.4997, 0.3333, 0.5177], ["Si", 0.6666, 0.6671, 0.5174], ["Si", 0.8332, 0.0, 0.5181], ["Si", 0.6666, 0.1677, 0.518], ["Si", 0.8334, 0.4999, 0.5177], ["Si", 0.0, 0.8336, 0.5175], ["Si", 0.9994, 0.3326, 0.5179], ["C", 0.1667, 0.5, 0.5046], ["C", 0.3333, 0.8333, 0.5046], ["C", 0.1667, 1.0, 0.5046], ["C", 0.3333, 0.3333, 0.5046], ["C", 0.5, 0.6667, 0.5046], ["C", 0.5, 0.1667, 0.5046], ["C", 0.6667, 0.5, 0.5046], ["C", 0.8333, 0.8333, 0.5046], ["C", 0.6667, 1.0, 0.5046], ["C", 0.8333, 0.3333, 0.5046], ["C", 0.0, 0.6667, 0.5046], ["C", 0.0, 0.1667, 0.5046], ["Si", 0.1667, 0.5, 0.4652], ["Si", 0.3333, 0.8333, 0.4652], ["Si", 0.1667, 1.0, 0.4652], ["Si", 0.3333, 0.3333, 0.4652], ["Si", 0.5, 0.6667, 0.4652], ["Si", 0.5, 0.1667, 0.4652], ["Si", 0.6667, 0.5, 0.4652], ["Si", 0.8333, 0.8333, 0.4652], ["Si", 0.6667, 1.0, 0.4652], ["Si", 0.8333, 0.3333, 0.4652], ["Si", 0.0, 0.6667, 0.4652], ["Si", 0.0, 0.1667, 0.4652], ["C", 0.1667, 0.6667, 0.4521], ["C", 0.3333, 0.0, 0.4521], ["C", 0.1667, 0.1667, 0.4521], ["C", 0.3333, 0.5, 0.4521], ["C", 0.5, 0.8333, 0.4521], ["C", 0.5, 0.3333, 0.4521], ["C", 0.6667, 0.6667, 0.4521], ["C", 0.8333, 0.0, 0.4521], ["C", 0.6667, 0.1667, 0.4521], ["C", 0.8333, 0.5, 0.4521], ["C", 0.0, 0.8333, 0.4521], ["C", 0.0, 0.3333, 0.4521], ["Si", 0.1667, 0.6667, 0.4128], ["Si", 0.3333, 0.0, 0.4128], ["Si", 0.1667, 0.1667, 0.4128], ["Si", 0.3333, 0.5, 0.4128], ["Si", 0.5, 0.8333, 0.4128], ["Si", 0.5, 0.3333, 0.4128], ["Si", 0.6667, 0.6667, 0.4128], ["Si", 0.8333, 0.0, 0.4128], ["Si", 0.6667, 0.1667, 0.4128], ["Si", 0.8333, 0.5, 0.4128], ["Si", 0.0, 0.8333, 0.4128], ["Si", 0.0, 0.3333, 0.4128], ["C", 1.0, 0.5, 0.3998], ["C", 0.1667, 0.8333, 0.3998], ["C", 0.0, 0.0, 0.3998], ["C", 0.1667, 0.3333, 0.3998], ["C", 0.3333, 0.6667, 0.3998], ["C", 0.3333, 0.1667, 0.3998], ["C", 0.5, 0.5, 0.3998], ["C", 0.6667, 0.8333, 0.3998], ["C", 0.5, 1.0, 0.3998], ["C", 0.6667, 0.3333, 0.3998], ["C", 0.8333, 0.6667, 0.3998], ["C", 0.8333, 0.1667, 0.3998], ["Si", 1.0, 0.5, 0.3605], ["Si", 0.1667, 0.8333, 0.3605], ["Si", 0.0, 0.0, 0.3605], ["Si", 0.1667, 0.3333, 0.3605], ["Si", 0.3333, 0.6667, 0.3605], ["Si", 0.3333, 0.1667, 0.3605], ["Si", 0.5, 0.5, 0.3605], ["Si", 0.6667, 0.8333, 0.3605], ["Si", 0.5, 1.0, 0.3605], ["Si", 0.6667, 0.3333, 0.3605], ["Si", 0.8333, 0.6667, 0.3605], ["Si", 0.8333, 0.1667, 0.3605], ["C", 0.1667, 0.6667, 0.3473], ["C", 0.3333, 0.0, 0.3473], ["C", 0.1667, 0.1667, 0.3473], ["C", 0.3333, 0.5, 0.3473], ["C", 0.5, 0.8333, 0.3473], ["C", 0.5, 0.3333, 0.3473], ["C", 0.6667, 0.6667, 0.3473], ["C", 0.8333, 0.0, 0.3473], ["C", 0.6667, 0.1667, 0.3473], ["C", 0.8333, 0.5, 0.3473], ["C", 0.0, 0.8333, 0.3473], ["C", 0.0, 0.3333, 0.3473], ["H", 0.1667, 0.6667, 0.3251], ["H", 0.3333, 0.0, 0.3251], ["H", 0.1667, 0.1667, 0.3251], ["H", 0.3333, 0.5, 0.3251], ["H", 0.5, 0.8333, 0.3251], ["H", 0.5, 0.3333, 0.3251], ["H", 0.6667, 0.6667, 0.3251], ["H", 0.8333, 0.0, 0.3251], ["H", 0.6667, 0.1667, 0.3251], ["H", 0.8333, 0.5, 0.3251], ["H", 0.0, 0.8333, 0.3251], ["H", 0.0, 0.3333, 0.3251], ["Si", 0.9998, 0.5074, 0.0015], ["Si", 0.1721, 0.8387, 0.0012], ["Si", 0.0009, 0.0003, 0.0], ["Si", 0.1641, 0.3344, 0.0006], ["Si", 0.3305, 0.6692, 0.9992], ["Si", 0.3313, 0.1645, 0.9997], ["Si", 0.495, 0.4976, 0.9977], ["Si", 0.6683, 0.8376, 0.9994], ["Si", 0.5047, 0.0032, 0.0001], ["Si", 0.6706, 0.3373, 0.9995], ["Si", 0.833, 0.6724, 0.9989], ["Si", 0.8337, 0.1716, 0.9997], ["C", 0.1676, 0.6703, 0.0139], ["C", 0.3379, 0.0036, 0.0136], ["C", 0.1661, 0.1681, 0.0131], ["C", 0.3324, 0.502, 0.0123], ["C", 0.5001, 0.8338, 0.0125], ["C", 0.5001, 0.3341, 0.0115], ["C", 0.663, 0.6667, 0.0116], ["C", 0.8349, 0.0038, 0.0127], ["C", 0.6684, 0.1707, 0.0134], ["C", 0.8322, 0.5053, 0.0132], ["C", 0.0015, 0.8349, 0.0132], ["C", 0.9995, 0.3378, 0.0129], ["Si", 0.167, 0.6673, 0.0527], ["Si", 0.3344, 0.0009, 0.0525], ["Si", 0.1665, 0.1667, 0.0523], ["Si", 0.3336, 0.5006, 0.0519], ["Si", 0.5, 0.8331, 0.052], ["Si", 0.5001, 0.3336, 0.0516], ["Si", 0.6655, 0.6663, 0.0516], ["Si", 0.8336, 0.0007, 0.0521], ["Si", 0.6669, 0.1674, 0.0524], ["Si", 0.8329, 0.5012, 0.0523], ["Si", 0.0, 0.8333, 0.0523], ["Si", 0.9997, 0.3338, 0.0524], ["C", 0.1667, 0.5, 0.0653], ["C", 0.3333, 0.8333, 0.0653], ["C", 0.1667, 1.0, 0.0653], ["C", 0.3333, 0.3333, 0.0653], ["C", 0.5, 0.6667, 0.0653], ["C", 0.5, 0.1667, 0.0653], ["C", 0.6667, 0.5, 0.0653], ["C", 0.8333, 0.8333, 0.0653], ["C", 0.6667, 1.0, 0.0653], ["C", 0.8333, 0.3333, 0.0653], ["C", 0.0, 0.6667, 0.0653], ["C", 0.0, 0.1667, 0.0653], ["Si", 0.1667, 0.5, 0.1047], ["Si", 0.3333, 0.8333, 0.1047], ["Si", 0.1667, 1.0, 0.1047], ["Si", 0.3333, 0.3333, 0.1047], ["Si", 0.5, 0.6667, 0.1047], ["Si", 0.5, 0.1667, 0.1047], ["Si", 0.6667, 0.5, 0.1047], ["Si", 0.8333, 0.8333, 0.1047], ["Si", 0.6667, 1.0, 0.1047], ["Si", 0.8333, 0.3333, 0.1047], ["Si", 0.0, 0.6667, 0.1047], ["Si", 0.0, 0.1667, 0.1047], ["C", 0.1667, 0.6667, 0.1178], ["C", 0.3333, 0.0, 0.1178], ["C", 0.1667, 0.1667, 0.1178], ["C", 0.3333, 0.5, 0.1178], ["C", 0.5, 0.8333, 0.1178], ["C", 0.5, 0.3333, 0.1178], ["C", 0.6667, 0.6667, 0.1178], ["C", 0.8333, 0.0, 0.1178], ["C", 0.6667, 0.1667, 0.1178], ["C", 0.8333, 0.5, 0.1178], ["C", 0.0, 0.8333, 0.1178], ["C", 0.0, 0.3333, 0.1178], ["Si", 0.1667, 0.6667, 0.1571], ["Si", 0.3333, 0.0, 0.1571], ["Si", 0.1667, 0.1667, 0.1571], ["Si", 0.3333, 0.5, 0.1571], ["Si", 0.5, 0.8333, 0.1571], ["Si", 0.5, 0.3333, 0.1571], ["Si", 0.6667, 0.6667, 0.1571], ["Si", 0.8333, 0.0, 0.1571], ["Si", 0.6667, 0.1667, 0.1571], ["Si", 0.8333, 0.5, 0.1571], ["Si", 0.0, 0.8333, 0.1571], ["Si", 0.0, 0.3333, 0.1571], ["C", 1.0, 0.5, 0.1701], ["C", 0.1667, 0.8333, 0.1701], ["C", 0.0, 0.0, 0.1701], ["C", 0.1667, 0.3333, 0.1701], ["C", 0.3333, 0.6667, 0.1701], ["C", 0.3333, 0.1667, 0.1701], ["C", 0.5, 0.5, 0.1701], ["C", 0.6667, 0.8333, 0.1701], ["C", 0.5, 1.0, 0.1701], ["C", 0.6667, 0.3333, 0.1701], ["C", 0.8333, 0.6667, 0.1701], ["C", 0.8333, 0.1667, 0.1701], ["Si", 1.0, 0.5, 0.2094], ["Si", 0.1667, 0.8333, 0.2094], ["Si", 0.0, 0.0, 0.2094], ["Si", 0.1667, 0.3333, 0.2094], ["Si", 0.3333, 0.6667, 0.2094], ["Si", 0.3333, 0.1667, 0.2094], ["Si", 0.5, 0.5, 0.2094], ["Si", 0.6667, 0.8333, 0.2094], ["Si", 0.5, 1.0, 0.2094], ["Si", 0.6667, 0.3333, 0.2094], ["Si", 0.8333, 0.6667, 0.2094], ["Si", 0.8333, 0.1667, 0.2094], ["C", 0.1667, 0.6667, 0.2226], ["C", 0.3333, 0.0, 0.2226], ["C", 0.1667, 0.1667, 0.2226], ["C", 0.3333, 0.5, 0.2226], ["C", 0.5, 0.8333, 0.2226], ["C", 0.5, 0.3333, 0.2226], ["C", 0.6667, 0.6667, 0.2226], ["C", 0.8333, 0.0, 0.2226], ["C", 0.6667, 0.1667, 0.2226], ["C", 0.8333, 0.5, 0.2226], ["C", 0.0, 0.8333, 0.2226], ["C", 0.0, 0.3333, 0.2226], ["H", 0.1667, 0.6667, 0.2448], ["H", 0.3333, 0.0, 0.2448], ["H", 0.1667, 0.1667, 0.2448], ["H", 0.3333, 0.5, 0.2448], ["H", 0.5, 0.8333, 0.2448], ["H", 0.5, 0.3333, 0.2448], ["H", 0.6667, 0.6667, 0.2448], ["H", 0.8333, 0.0, 0.2448], ["H", 0.6667, 0.1667, 0.2448], ["H", 0.8333, 0.5, 0.2448], ["H", 0.0, 0.8333, 0.2448], ["H", 0.0, 0.3333, 0.2448], ["O", 0.76, 0.6874, 0.9091], ["O", 0.0853, 0.7724, 0.9239], ["O", 0.9982, 0.7898, 0.6907], ["Ti", 0.5014, 0.0551, 0.722], ["O", 0.6553, 0.1828, 0.6537], ["O", 0.2401, 0.8533, 0.8064], ["O", 0.3343, 0.0168, 0.913], ["Nb", 0.959, 0.5819, 0.6894], ["O", 0.3214, 0.1555, 0.6037], ["O", 0.9958, 0.5213, 0.9673], ["O", 0.919, 0.3866, 0.699], ["O", 0.0468, 0.4761, 0.9223], ["O", 0.7658, 0.1941, 0.9175], ["Nb", 0.7841, 0.6839, 0.8713], ["O", 0.1542, 0.0753, 0.6576], ["O", 0.6635, 0.4869, 0.8003], ["O", 0.4785, 0.8622, 0.8612], ["O", 0.5126, 0.519, 0.6037], ["O", 0.5454, 0.069, 0.8105], ["O", 0.4581, 0.9601, 0.7547], ["O", 0.7847, 0.0259, 0.6596], ["O", 0.5264, 0.0047, 0.9665], ["O", 0.8106, 0.155, 0.6047], ["O", 0.5927, 0.1676, 0.8736], ["Nb", 0.8469, 0.8413, 0.9378], ["O", 0.0964, 0.6078, 0.6536], ["O", 0.8303, 0.693, 0.9652], ["O", 0.1191, 0.6356, 0.859], ["O", 0.0036, 0.4889, 0.604], ["O", 0.6875, 0.8585, 0.9651], ["O", 0.2663, 0.6912, 0.9055], ["O", 0.3179, 0.5805, 0.6551], ["Nb", 0.495, 0.6767, 0.6296], ["O", 0.5105, 0.0078, 0.6038], ["O", 0.7455, 0.5035, 0.8618], ["O", 0.8273, 0.666, 0.6037], ["O", 0.6441, 0.7123, 0.8531], ["Nb", 0.4676, 0.7091, 0.8443], ["O", 0.793, 0.338, 0.832], ["Ti", 0.4337, 0.9926, 0.8827], ["O", 0.8255, 0.3853, 0.7651], ["O", 0.7123, 0.1389, 0.7142], ["O", 0.6104, 0.6147, 0.6495], ["O", 0.0018, 0.9855, 0.966], ["Nb", 0.3042, 0.7525, 0.6732], ["O", 0.2381, 0.1905, 0.9205], ["O", 0.5203, 0.9417, 0.9124], ["O", 0.8167, 0.5288, 0.6574], ["Nb", 0.1898, 0.9936, 0.9361], ["O", 0.1666, 0.8504, 0.6038], ["O", 0.3138, 0.0381, 0.7115], ["O", 0.1605, 0.3314, 0.9661], ["O", 0.4577, 0.7544, 0.8067], ["Nb", 0.1686, 0.9629, 0.6855], ["O", 0.4403, 0.8849, 0.6974], ["O", 0.9681, 0.6439, 0.8122], ["O", 0.8292, 0.182, 0.9656], ["O", 0.1652, 0.3547, 0.6045], ["Nb", 0.7031, 0.5266, 0.6289], ["O", 0.0234, 0.0018, 0.604], ["O", 0.5014, 0.8414, 0.6469], ["O", 0.6983, 0.3484, 0.9655], ["O", 0.9879, 0.1377, 0.7036], ["O", 0.3341, 0.6499, 0.6036], ["Nb", 0.662, 0.0114, 0.938], ["Nb", 0.8717, 0.178, 0.6862], ["Ti", 0.1603, 0.5166, 0.8859], ["O", 0.3086, 0.6686, 0.9654], ["Nb", 0.4283, 0.9137, 0.7935], ["Nb", 0.2991, 0.3592, 0.9388], ["Ti", 0.1753, 0.0075, 0.6222], ["Nb", 0.1166, 0.7788, 0.8398], ["O", 0.6642, 0.3664, 0.6047], ["O", 0.821, 0.5348, 0.7171], ["O", 0.2738, 0.9349, 0.8599], ["O", 0.1926, 0.8483, 0.9673], ["O", 0.7877, 0.4357, 0.9091], ["O", 0.0127, 0.948, 0.9164], ["O", 0.7658, 0.9366, 0.9183], ["O", 0.3122, 0.1491, 0.966], ["O", 0.9671, 0.8112, 0.857], ["Nb", 0.8106, 0.4629, 0.801], ["Nb", 0.8416, 0.3671, 0.9387], ["O", 0.5698, 0.2489, 0.7303], ["O", 0.2571, 0.8986, 0.659], ["Nb", 0.1653, 0.6703, 0.9388], ["O", 0.4676, 0.4753, 0.9635], ["O", 0.3071, 0.547, 0.8576], ["Ti", 0.7644, 0.3432, 0.7293], ["O", 0.9658, 0.3651, 0.8752], ["O", 0.2751, 0.4536, 0.91], ["Nb", 0.6603, 0.0515, 0.6331], ["O", 0.6427, 0.8199, 0.6042], ["Nb", 0.1185, 0.4636, 0.6324], ["O", 0.165, 0.6759, 0.7023], ["O", 0.0061, 0.3136, 0.6544], ["Nb", 0.7782, 0.3368, 0.8711]]}, "structure_after_r2scan": {"lattice_angstrom": [[9.228, 5.328, 0.0], [-9.228, 5.328, 0.0], [0.0, 0.0, 48.086]], "sites_fractional": [["Si", 0.9998, 0.4962, 0.5705], ["Si", 0.1665, 0.8353, 0.5703], ["Si", 0.9997, 0.0009, 0.5693], ["Si", 0.1665, 0.3339, 0.5699], ["Si", 0.3331, 0.6638, 0.5698], ["Si", 0.3321, 0.1664, 0.5691], ["Si", 0.4998, 0.5003, 0.5692], ["Si", 0.6633, 0.8306, 0.5697], ["Si", 0.4992, 0.9996, 0.5704], ["Si", 0.665, 0.3354, 0.5705], ["Si", 0.8342, 0.6676, 0.569], ["Si", 0.829, 0.1642, 0.5709], ["C", 0.1661, 0.6665, 0.5581], ["C", 0.3334, 0.9998, 0.5569], ["C", 0.166, 0.1676, 0.5566], ["C", 0.3332, 0.4989, 0.5563], ["C", 0.4982, 0.8323, 0.5569], ["C", 0.4989, 0.3332, 0.5571], ["C", 0.6673, 0.6667, 0.5565], ["C", 0.8311, 0.9984, 0.5576], ["C", 0.6652, 0.1685, 0.5575], ["C", 0.8342, 0.4999, 0.5575], ["C", 0.9995, 0.8335, 0.5567], ["C", 0.9975, 0.3299, 0.5572], ["Si", 0.1667, 0.6668, 0.5181], ["Si", 0.3335, 0.9997, 0.5177], ["Si", 0.1665, 0.1671, 0.5175], ["Si", 0.3333, 0.4996, 0.5174], ["Si", 0.4994, 0.833, 0.5177], ["Si", 0.4996, 0.333, 0.5176], ["Si", 0.6668, 0.6669, 0.5174], ["Si", 0.8329, 0.9997, 0.5179], ["Si", 0.6664, 0.1673, 0.518], ["Si", 0.8336, 0.4996, 0.5178], ["Si", 0.9998, 0.8332, 0.5175], ["Si", 0.9992, 0.3323, 0.5179], ["C", 0.1667, 0.5, 0.5046], ["C", 0.3333, 0.8333, 0.5046], ["C", 0.1667, 1.0, 0.5046], ["C", 0.3333, 0.3333, 0.5046], ["C", 0.5, 0.6667, 0.5046], ["C", 0.5, 0.1667, 0.5046], ["C", 0.6667, 0.5, 0.5046], ["C", 0.8333, 0.8333, 0.5046], ["C", 0.6667, 1.0, 0.5046], ["C", 0.8333, 0.3333, 0.5046], ["C", 0.0, 0.6667, 0.5046], ["C", 0.0, 0.1667, 0.5046], ["Si", 0.1667, 0.5, 0.4652], ["Si", 0.3333, 0.8333, 0.4652], ["Si", 0.1667, 1.0, 0.4652], ["Si", 0.3333, 0.3333, 0.4652], ["Si", 0.5, 0.6667, 0.4652], ["Si", 0.5, 0.1667, 0.4652], ["Si", 0.6667, 0.5, 0.4652], ["Si", 0.8333, 0.8333, 0.4652], ["Si", 0.6667, 1.0, 0.4652], ["Si", 0.8333, 0.3333, 0.4652], ["Si", 0.0, 0.6667, 0.4652], ["Si", 0.0, 0.1667, 0.4652], ["C", 0.1667, 0.6667, 0.4521], ["C", 0.3333, 0.0, 0.4521], ["C", 0.1667, 0.1667, 0.4521], ["C", 0.3333, 0.5, 0.4521], ["C", 0.5, 0.8333, 0.4521], ["C", 0.5, 0.3333, 0.4521], ["C", 0.6667, 0.6667, 0.4521], ["C", 0.8333, 0.0, 0.4521], ["C", 0.6667, 0.1667, 0.4521], ["C", 0.8333, 0.5, 0.4521], ["C", 0.0, 0.8333, 0.4521], ["C", 0.0, 0.3333, 0.4521], ["Si", 0.1667, 0.6667, 0.4128], ["Si", 0.3333, 0.0, 0.4128], ["Si", 0.1667, 0.1667, 0.4128], ["Si", 0.3333, 0.5, 0.4128], ["Si", 0.5, 0.8333, 0.4128], ["Si", 0.5, 0.3333, 0.4128], ["Si", 0.6667, 0.6667, 0.4128], ["Si", 0.8333, 0.0, 0.4128], ["Si", 0.6667, 0.1667, 0.4128], ["Si", 0.8333, 0.5, 0.4128], ["Si", 0.0, 0.8333, 0.4128], ["Si", 0.0, 0.3333, 0.4128], ["C", 1.0, 0.5, 0.3998], ["C", 0.1667, 0.8333, 0.3998], ["C", 0.0, 0.0, 0.3998], ["C", 0.1667, 0.3333, 0.3998], ["C", 0.3333, 0.6667, 0.3998], ["C", 0.3333, 0.1667, 0.3998], ["C", 0.5, 0.5, 0.3998], ["C", 0.6667, 0.8333, 0.3998], ["C", 0.5, 1.0, 0.3998], ["C", 0.6667, 0.3333, 0.3998], ["C", 0.8333, 0.6667, 0.3998], ["C", 0.8333, 0.1667, 0.3998], ["Si", 1.0, 0.5, 0.3605], ["Si", 0.1667, 0.8333, 0.3605], ["Si", 0.0, 0.0, 0.3605], ["Si", 0.1667, 0.3333, 0.3605], ["Si", 0.3333, 0.6667, 0.3605], ["Si", 0.3333, 0.1667, 0.3605], ["Si", 0.5, 0.5, 0.3605], ["Si", 0.6667, 0.8333, 0.3605], ["Si", 0.5, 1.0, 0.3605], ["Si", 0.6667, 0.3333, 0.3605], ["Si", 0.8333, 0.6667, 0.3605], ["Si", 0.8333, 0.1667, 0.3605], ["C", 0.1667, 0.6667, 0.3473], ["C", 0.3333, 0.0, 0.3473], ["C", 0.1667, 0.1667, 0.3473], ["C", 0.3333, 0.5, 0.3473], ["C", 0.5, 0.8333, 0.3473], ["C", 0.5, 0.3333, 0.3473], ["C", 0.6667, 0.6667, 0.3473], ["C", 0.8333, 0.0, 0.3473], ["C", 0.6667, 0.1667, 0.3473], ["C", 0.8333, 0.5, 0.3473], ["C", 0.0, 0.8333, 0.3473], ["C", 0.0, 0.3333, 0.3473], ["H", 0.1667, 0.6667, 0.3251], ["H", 0.3333, 0.0, 0.3251], ["H", 0.1667, 0.1667, 0.3251], ["H", 0.3333, 0.5, 0.3251], ["H", 0.5, 0.8333, 0.3251], ["H", 0.5, 0.3333, 0.3251], ["H", 0.6667, 0.6667, 0.3251], ["H", 0.8333, 0.0, 0.3251], ["H", 0.6667, 0.1667, 0.3251], ["H", 0.8333, 0.5, 0.3251], ["H", 0.0, 0.8333, 0.3251], ["H", 0.0, 0.3333, 0.3251], ["Si", 0.0003, 0.5048, 0.0016], ["Si", 0.1712, 0.8357, 0.0011], ["Si", 0.0007, 0.9972, 0.9997], ["Si", 0.1649, 0.3311, 0.0007], ["Si", 0.3316, 0.6667, 0.9997], ["Si", 0.332, 0.1624, 0.9998], ["Si", 0.4956, 0.4943, 0.9981], ["Si", 0.6672, 0.8338, 0.9996], ["Si", 0.5045, 0.0006, 0.0002], ["Si", 0.6709, 0.3348, 0.9998], ["Si", 0.8332, 0.6694, 0.9993], ["Si", 0.8339, 0.1686, 0.9997], ["C", 0.1677, 0.6681, 0.0138], ["C", 0.3376, 0.0011, 0.0133], ["C", 0.1662, 0.165, 0.0131], ["C", 0.3327, 0.4994, 0.0123], ["C", 0.5002, 0.8318, 0.0127], ["C", 0.5008, 0.3314, 0.0118], ["C", 0.6631, 0.6642, 0.0117], ["C", 0.8347, 0.0011, 0.0124], ["C", 0.6686, 0.1682, 0.0133], ["C", 0.8329, 0.503, 0.0132], ["C", 0.0016, 0.8328, 0.0132], ["C", 0.0002, 0.3352, 0.0127], ["Si", 0.1668, 0.6669, 0.0527], ["Si", 0.3344, 0.0005, 0.0524], ["Si", 0.1663, 0.1659, 0.0523], ["Si", 0.3336, 0.5001, 0.052], ["Si", 0.5, 0.8327, 0.0521], ["Si", 0.5002, 0.3329, 0.0517], ["Si", 0.6654, 0.6657, 0.0517], ["Si", 0.8337, 0.0004, 0.052], ["Si", 0.6669, 0.1669, 0.0523], ["Si", 0.833, 0.5008, 0.0524], ["Si", 0.0001, 0.833, 0.0523], ["Si", 0.9998, 0.3333, 0.0523], ["C", 0.1667, 0.5, 0.0653], ["C", 0.3333, 0.8333, 0.0653], ["C", 0.1667, 1.0, 0.0653], ["C", 0.3333, 0.3333, 0.0653], ["C", 0.5, 0.6667, 0.0653], ["C", 0.5, 0.1667, 0.0653], ["C", 0.6667, 0.5, 0.0653], ["C", 0.8333, 0.8333, 0.0653], ["C", 0.6667, 1.0, 0.0653], ["C", 0.8333, 0.3333, 0.0653], ["C", 0.0, 0.6667, 0.0653], ["C", 0.0, 0.1667, 0.0653], ["Si", 0.1667, 0.5, 0.1047], ["Si", 0.3333, 0.8333, 0.1047], ["Si", 0.1667, 1.0, 0.1047], ["Si", 0.3333, 0.3333, 0.1047], ["Si", 0.5, 0.6667, 0.1047], ["Si", 0.5, 0.1667, 0.1047], ["Si", 0.6667, 0.5, 0.1047], ["Si", 0.8333, 0.8333, 0.1047], ["Si", 0.6667, 1.0, 0.1047], ["Si", 0.8333, 0.3333, 0.1047], ["Si", 0.0, 0.6667, 0.1047], ["Si", 0.0, 0.1667, 0.1047], ["C", 0.1667, 0.6667, 0.1178], ["C", 0.3333, 0.0, 0.1178], ["C", 0.1667, 0.1667, 0.1178], ["C", 0.3333, 0.5, 0.1178], ["C", 0.5, 0.8333, 0.1178], ["C", 0.5, 0.3333, 0.1178], ["C", 0.6667, 0.6667, 0.1178], ["C", 0.8333, 0.0, 0.1178], ["C", 0.6667, 0.1667, 0.1178], ["C", 0.8333, 0.5, 0.1178], ["C", 0.0, 0.8333, 0.1178], ["C", 0.0, 0.3333, 0.1178], ["Si", 0.1667, 0.6667, 0.1571], ["Si", 0.3333, 0.0, 0.1571], ["Si", 0.1667, 0.1667, 0.1571], ["Si", 0.3333, 0.5, 0.1571], ["Si", 0.5, 0.8333, 0.1571], ["Si", 0.5, 0.3333, 0.1571], ["Si", 0.6667, 0.6667, 0.1571], ["Si", 0.8333, 0.0, 0.1571], ["Si", 0.6667, 0.1667, 0.1571], ["Si", 0.8333, 0.5, 0.1571], ["Si", 0.0, 0.8333, 0.1571], ["Si", 0.0, 0.3333, 0.1571], ["C", 1.0, 0.5, 0.1701], ["C", 0.1667, 0.8333, 0.1701], ["C", 0.0, 0.0, 0.1701], ["C", 0.1667, 0.3333, 0.1701], ["C", 0.3333, 0.6667, 0.1701], ["C", 0.3333, 0.1667, 0.1701], ["C", 0.5, 0.5, 0.1701], ["C", 0.6667, 0.8333, 0.1701], ["C", 0.5, 1.0, 0.1701], ["C", 0.6667, 0.3333, 0.1701], ["C", 0.8333, 0.6667, 0.1701], ["C", 0.8333, 0.1667, 0.1701], ["Si", 1.0, 0.5, 0.2094], ["Si", 0.1667, 0.8333, 0.2094], ["Si", 0.0, 0.0, 0.2094], ["Si", 0.1667, 0.3333, 0.2094], ["Si", 0.3333, 0.6667, 0.2094], ["Si", 0.3333, 0.1667, 0.2094], ["Si", 0.5, 0.5, 0.2094], ["Si", 0.6667, 0.8333, 0.2094], ["Si", 0.5, 1.0, 0.2094], ["Si", 0.6667, 0.3333, 0.2094], ["Si", 0.8333, 0.6667, 0.2094], ["Si", 0.8333, 0.1667, 0.2094], ["C", 0.1667, 0.6667, 0.2226], ["C", 0.3333, 0.0, 0.2226], ["C", 0.1667, 0.1667, 0.2226], ["C", 0.3333, 0.5, 0.2226], ["C", 0.5, 0.8333, 0.2226], ["C", 0.5, 0.3333, 0.2226], ["C", 0.6667, 0.6667, 0.2226], ["C", 0.8333, 0.0, 0.2226], ["C", 0.6667, 0.1667, 0.2226], ["C", 0.8333, 0.5, 0.2226], ["C", 0.0, 0.8333, 0.2226], ["C", 0.0, 0.3333, 0.2226], ["H", 0.1667, 0.6667, 0.2448], ["H", 0.3333, 0.0, 0.2448], ["H", 0.1667, 0.1667, 0.2448], ["H", 0.3333, 0.5, 0.2448], ["H", 0.5, 0.8333, 0.2448], ["H", 0.5, 0.3333, 0.2448], ["H", 0.6667, 0.6667, 0.2448], ["H", 0.8333, 0.0, 0.2448], ["H", 0.6667, 0.1667, 0.2448], ["H", 0.8333, 0.5, 0.2448], ["H", 0.0, 0.8333, 0.2448], ["H", 0.0, 0.3333, 0.2448], ["O", 0.7551, 0.6751, 0.9093], ["O", 0.1031, 0.7559, 0.922], ["O", 0.0115, 0.767, 0.6927], ["Ti", 0.5121, 0.0253, 0.7235], ["O", 0.6572, 0.1628, 0.655], ["O", 0.2394, 0.8096, 0.8072], ["O", 0.3458, 0.9983, 0.9135], ["Nb", 0.9586, 0.5579, 0.6897], ["O", 0.3197, 0.1587, 0.6034], ["O", 0.9971, 0.5154, 0.9673], ["O", 0.9195, 0.3614, 0.6982], ["O", 0.0498, 0.4493, 0.9242], ["O", 0.7468, 0.1792, 0.9174], ["Nb", 0.7746, 0.6367, 0.8726], ["O", 0.1684, 0.0528, 0.6586], ["O", 0.6655, 0.4317, 0.8], ["O", 0.4723, 0.8141, 0.8621], ["O", 0.5146, 0.5147, 0.6034], ["O", 0.5449, 0.0151, 0.8128], ["O", 0.4697, 0.9294, 0.756], ["O", 0.7921, 0.0098, 0.657], ["O", 0.5271, 0.0018, 0.9665], ["O", 0.8092, 0.1498, 0.6046], ["O", 0.5838, 0.124, 0.8733], ["Nb", 0.8496, 0.8328, 0.9381], ["O", 0.0986, 0.5889, 0.6553], ["O", 0.8316, 0.686, 0.9655], ["O", 0.1202, 0.5931, 0.8589], ["O", 0.0049, 0.4835, 0.6044], ["O", 0.6807, 0.8475, 0.9652], ["O", 0.2666, 0.6563, 0.9053], ["O", 0.3206, 0.5584, 0.6544], ["Nb", 0.4977, 0.6677, 0.6292], ["O", 0.5087, 0.0014, 0.6041], ["O", 0.7268, 0.4519, 0.863], ["O", 0.8301, 0.6631, 0.6041], ["O", 0.6395, 0.6661, 0.8528], ["Nb", 0.462, 0.662, 0.8447], ["O", 0.7941, 0.2941, 0.8344], ["Ti", 0.4305, 0.9505, 0.8827], ["O", 0.8378, 0.3444, 0.7655], ["O", 0.7179, 0.1101, 0.7139], ["O", 0.6135, 0.6064, 0.6495], ["O", 1.0, 0.9809, 0.9656], ["Nb", 0.3071, 0.717, 0.6768], ["O", 0.2335, 0.164, 0.9197], ["O", 0.5196, 0.9034, 0.9131], ["O", 0.8193, 0.5174, 0.6573], ["Nb", 0.198, 0.9781, 0.9351], ["O", 0.1647, 0.8557, 0.6043], ["O", 0.3286, 0.0138, 0.7123], ["O", 0.1617, 0.3202, 0.9662], ["O", 0.4498, 0.7053, 0.807], ["Nb", 0.1841, 0.9384, 0.6862], ["O", 0.4468, 0.8451, 0.7004], ["O", 0.9667, 0.597, 0.8126], ["O", 0.8306, 0.1775, 0.9653], ["O", 0.1678, 0.3468, 0.6039], ["Nb", 0.7066, 0.5206, 0.6287], ["O", 0.015, 0.0049, 0.6035], ["O", 0.5079, 0.8282, 0.6477], ["O", 0.6986, 0.3439, 0.9656], ["O", 0.9933, 0.1175, 0.7015], ["O", 0.3352, 0.6454, 0.6039], ["Nb", 0.6584, 0.9967, 0.9386], ["Nb", 0.8749, 0.1557, 0.6846], ["Ti", 0.1605, 0.4782, 0.8879], ["O", 0.3144, 0.6653, 0.9658], ["Nb", 0.4266, 0.8671, 0.794], ["Nb", 0.3017, 0.3312, 0.9411], ["Ti", 0.1679, 0.0123, 0.6209], ["Nb", 0.1137, 0.734, 0.8402], ["O", 0.6641, 0.3598, 0.6049], ["O", 0.8223, 0.5049, 0.7181], ["O", 0.2678, 0.891, 0.8608], ["O", 0.1894, 0.8426, 0.9672], ["O", 0.8022, 0.4262, 0.909], ["O", 0.0153, 0.9167, 0.9165], ["O", 0.7882, 0.9478, 0.9199], ["O", 0.3169, 0.151, 0.9657], ["O", 0.9574, 0.7557, 0.8581], ["Nb", 0.815, 0.4127, 0.8022], ["Nb", 0.8423, 0.3541, 0.9402], ["O", 0.5783, 0.2178, 0.7327], ["O", 0.2718, 0.8677, 0.6625], ["Nb", 0.1687, 0.6485, 0.9388], ["O", 0.4691, 0.4656, 0.9641], ["O", 0.3047, 0.5018, 0.8589], ["Ti", 0.7719, 0.3142, 0.73], ["O", 0.9618, 0.3289, 0.8782], ["O", 0.2773, 0.4234, 0.9118], ["Nb", 0.6593, 0.0366, 0.6322], ["O", 0.6445, 0.8172, 0.6041], ["Nb", 0.1191, 0.4507, 0.6317], ["O", 0.1643, 0.6384, 0.7046], ["O", 0.0094, 0.2977, 0.6532], ["Nb", 0.7729, 0.2959, 0.8736]]}, "definitions": "The barrier for holes is the channel's valence edge less the insulator's, and that for electrons is the insulator's conduction edge less the channel's. By our own rule, the glass's valence edge passes over one filled level for every 20 anions, which in oxides usually puts it 0.2 to 0.7 eV under the highest, and with nitrogen can put it further. Its conduction edge passes over up to as many empty levels that are spread over fewer than ten atoms.", "run_times": ["r²SCAN and HSE06 on the channel's crystal (8 atoms): 8 s on 16 vCPUs (Intel Xeon).", "melt, quench and vibrations of the glass with PET-MAD, 6 runs (102 atoms): 1,759 to 2,333 s each on 4 vCPUs (AMD EPYC).", "r²SCAN relaxation of the glass in the DFT code, 6 runs (102 atoms): 398 to 823 s each on 16 vCPUs (AMD EPYC).", "levels of the glass in the DFT code, once with HSE06 and twice with dielectric-dependent PBE0, 6 runs (102 atoms): 441 to 710 s each on 16 vCPUs (AMD EPYC).", "melt and quench of the insulator on the channel with PET-MAD, 10 runs (265 atoms): 672 to 1,537 s each on 16 vCPUs (AMD EPYC, Intel Xeon).", "r²SCAN relaxation of the stack in the DFT code, 10 runs (361 atoms): 306 to 765 s each on 16 vCPUs (Intel Xeon)."]}